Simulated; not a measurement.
{"formula": "BaPbF4", "space_group": "P4/mmm", "property": "orbital make-up of the electronic states", "method": {"name": "r²SCAN, with Löwdin's projections of the states", "program": "our DFT code", "known_error": "In our tests on 61 crystals, our DFT code and VASP agreed within 0.05 eV on a centre and 1 point on a share nine times in ten, but another choice of orbitals often changes a share by 10 to 60% of itself, and typically moves a centre by 0.1 eV, or by 0.3 for an early metal's d and 0.7 for a metal's p."}, "notes": ["Our DFT code projects the states on free atoms' orbitals, made orthogonal by Löwdin's method, and our own script averages over energy, so counts and shares are approximate.", "A shell's centre is the mean energy of the middle 80% of its filled states, over all its element's atoms, and its marks are the means around their 10% and 90% points. Its count includes its share of the bonds, so a formally empty shell has one too.", "What a shell has below the lowest energy that is counted, as in the 2s bands of N, O and F, is left out, so its count can be short.", "Energies are from the valence-band top, and states are counted down to −12 eV, or −17 for Ba 5p and Pb 6s. A shell may have gaps between its marks, so its centre is a mean and needn't be a level. Weight in a distant band can pull a mark far out, and the centre too.", "The shares of the highest filled and the lowest empty state are means over any states that are degenerate with them. Those within 0.3 eV can differ, since a flatter band nearby can outweigh that state.", "The rest of the states lies in shells that aren't named, such as most elements' outer s, or in no orbital, as between the atoms. Most metals' empty p shells aren't projected on, so their neighbours' counts and shares take in part of that weight.", "The empty d shell of Ba is projected on for the shares, and not for the counts.", "The d shell of Ba is wide enough to take in part of the neighbours' states, so its weight in the filled states can be too high.", "These states are calculated without spin–orbit coupling, which would split Ba 5p and Pb 6p.", "The remaining notes are on the crystal's structure and ground state.", "Without spin–orbit coupling, the gap in r²SCAN of a halide of Tl or Pb is typically about 10% too narrow.", "With spin–orbit coupling a gap in r²SCAN is usually too narrow, so it needn't be nearer the real one than the gap without."], "values": {"filled_shells": {"Ba 5p": {"electrons_per_atom": 5.9, "centre_eV": -9.48, "lower_mark_eV": -9.6, "upper_mark_eV": -7.9}, "Pb 6s": {"electrons_per_atom": 1.9, "centre_eV": -4.4, "lower_mark_eV": -6.2, "upper_mark_eV": -0.2}, "Pb 6p": {"electrons_per_atom": 0.7, "centre_eV": -3.03, "lower_mark_eV": -3.4, "upper_mark_eV": -2.5}, "F 2p": {"electrons_per_atom": 5.7, "centre_eV": -2.22, "lower_mark_eV": -3.5, "upper_mark_eV": -1.4}}, "shares_within_0.3_eV_of_the_valence_band_top_percent": {"F 2p": 64, "Pb 6s": 34, "Ba 5d": 1, "the rest": 1}, "shares_within_0.3_eV_of_the_conduction_band_bottom_percent": {"Pb 6p": 62, "Ba 5d": 9, "F 2p": 3, "the rest": 26}, "shares_of_the_highest_filled_state_percent": {"F 2p": 62, "Pb 6s": 37, "the rest": 1}, "shares_of_the_lowest_empty_state_percent": {"Pb 6p": 62, "Ba 5d": 10, "F 2p": 1, "the rest": 27}}, "structure": {"cell": {"a": 4.283, "c": 6.056}, "sites": [["Ba", "1a", 0, 0, 0], ["Pb", "1d", 0.5, 0.5, 0.5], ["F", "4i", 0, 0.5, 0.2601]], "relaxed_in": "r²SCAN", "starting_structure": "a calculated one, made by putting other elements into a structure from the Materials Project or the Crystallography Open Database and relaxing it with the learned potential PET-OMat"}, "ground_state": {"method": "r²SCAN", "program": "our DFT code", "energy_above_hull_meV_per_atom": 7, "magnetic_order": "none"}, "notes_on_the_results": {"notes": ["The highest energy at which Ba 5p holds most of the states is −9.11 eV, and the next band begins 2.65 eV above that."]}, "run_times": {"this_property": ["Our DFT code, r²SCAN single point with density of states, 2 runs (6 atoms, 144 k-points, 1,521-point k-mesh for the density of states): 18 s each on 4 vCPUs (Intel Xeon).", "Of these, the runs added for the analysis of the shells (methods run: r²SCAN) used 72 vCPU-seconds.", "Of these, the runs added for the analysis of the band edges (methods run: r²SCAN) used 72 vCPU-seconds.", "A calculation may also rest on runs that weren't added for it."]}}